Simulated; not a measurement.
{"formula": "Bi2O3", "space_group": "P2_1/c", "property": "point defect", "of": {"defect": "Mg on Bi's site", "site": ["Bi", "4e", 0.073, 0.1275, 0.1643]}, "method": {"name": "HSE06 supercell at one k-point, with the atoms held where r²SCAN left them after a search in PBEsol, and corrected for its size", "program": "VASP 6.6.1, with our DFT code for the band gap and the permittivities, and pydefect 0.10.1 for the correction"}, "notes": ["This Mg has no valence electron left to give once the defect's charge is −1, so at +1 the further holes are on the host's atoms. Only the nearest neighbours are listed, so longer bonds may be left out.", "In such a compound of Bi, HSE06's gap may be too wide as well as too narrow, and the levels' depths err with it.", "The remaining notes are on the crystal's structure and ground state.", "With spin–orbit coupling a gap in r²SCAN is usually too narrow, so it needn't be nearer the real one than the gap without."], "caution": "Some of these results are doubtful; see the notes after them.", "structure": {"cell": {"a": 9.309, "b": 7.342, "c": 10.114, "beta": 102.54}, "sites": [["Bi", "4e", 0.073, 0.1275, 0.1643], ["Bi", "4e", 0.2103, 0.5943, 0.0732], ["Bi", "4e", 0.2909, 0.1152, 0.9335], ["Bi", "4e", 0.4149, 0.5958, 0.8189], ["O", "4e", 0.0712, 0.1324, 0.825], ["O", "4e", 0.2163, 0.5614, 0.5748], ["O", "4e", 0.2217, 0.0466, 0.3434], ["O", "4e", 0.2683, 0.1966, 0.6136], ["O", "4e", 0.3068, 0.6419, 0.2838], ["O", "4e", 0.4187, 0.6481, 0.0304]], "relaxed_in": "r²SCAN", "starting_structure": "a calculated one from the Materials Project"}, "values": {"host_band_gap_eV": 3.34, "stable_charges": null, "transition_levels": [{"charges": "+1/-1", "above_valence_band_eV": null, "below_conduction_band_eV": null}]}, "ground_state": {"method": "r²SCAN", "program": "our DFT code", "energy_above_hull_meV_per_atom": 10, "magnetic_order": "none"}, "notes_on_the_results": {"notes": ["Charges from +1 to −1 were calculated, in a supercell of 80 atoms whose images lie 11.9 Å apart. There, at one mean-value k-point, away from Γ, VASP relaxed 13 defect structures with PBEsol, and then, with r²SCAN, the best at each charge that the defect held. A relaxation stops, often at its first step in the second functional, once it is predicted to gain under 4 meV more in the first or 8 meV in the second, and that gain is counted. One that runs out of steps may have up to 50 meV left. The size correction (after Kumagai and Oba) uses a static permittivity of 22 to 86 by axis. Of three sites it is on the one that is lowest at a charge of −1, by 0.02 and 0.33 eV in PBEsol. Its other charges were started only there, and on another site its levels may differ. Of the four sites that Bi has, only three were calculated.", "VASP then ran HSE06 on two of the defect's structures and on the perfect cell, with the atoms held. Those are the states that were stable in r²SCAN or might become so, and the hybrid hasn't tested any other charge. The valence-band top is the perfect cell's highest level, moved by r²SCAN's step from its k-point to the true top, and the gap of 3.3 eV is HSE06's by our DFT code. These values leave out spin–orbit coupling, which narrows the ground state's gap by 0.24 eV.", "As the Fermi level rises through the gap, the defect's charge seems to go from +1 to −1. (+1/−1) isn't settled: at a charge of 0, the search for a trapped hole found only one that has at most a quarter of its orbital on any one atom, and whose depth this method can't give. Such a carrier can still be a small polaron that one atom shares with its neighbours. By r²SCAN or r²SCAN+rVV10, with the self-interaction taken out, most that we examined had over two thirds of their orbital on seven atoms. Whatever that state's energy, the charges +1 and −1 cross 0.81 eV above the valence-band top and 2.53 eV below the conduction-band bottom, so the acceptor level is at least that deep. The charge of +1 may not be stable at all, since the state at a charge of 0 may lie lower.", "Counting from the valence-band top, the study from r²SCAN's energies, in the same gap, has (+1/−1) unsettled at 0.79 eV.", "At a charge of −1, it has 4 O at 1.94 to 2.10 Å, where Bi had 5 O at 2.11 to 2.40 Å (of which 1 O is now 2.92 Å away), and lies 0.5 Å off the site. At a charge of +1, it has 5 O at 1.99 to 2.33 Å, where Bi had 5 O at 2.11 to 2.40 Å, and lies 0.3 Å off the site, and one O atom has moved 1.0 Å off its site.", "The remaining notes are on the crystal's structure and ground state.", "The crystal lies 10 meV per atom above another structure of this formula, a measured one (COD 1526458) in space group P2_1/c too but with its atoms arranged differently.", "The ground state's band edges weren't searched for again with spin–orbit coupling, so its gap with that may be too wide.", "Without spin–orbit coupling, a wide gap in r²SCAN of an oxide of Bi is typically within about 10% of the measured edge of absorption."], "on_the_method": {"known_error": "Only two deep acceptors' levels were checked, which were 0.06 and 0.13 eV deeper than measured."}}, "run_times": {"this_property": ["Our DFT code, r²SCAN single point, 2 runs (40 atoms): 8 s (18 k-points) and 15 s (60 k-points) on 16 vCPUs (AMD EPYC).", "Our DFT code, HSE06 single point with band energies (40 atoms, 18 k-points, bands at 3 k-points): 5.5 min on 32 vCPUs (AMD EPYC).", "Our DFT code, r²SCAN single point with band energies (40 atoms, 36 k-points, bands at 4 k-points): 13 s on 16 vCPUs (AMD EPYC).", "Our DFT code, r²SCAN DFPT Γ-point phonons, permittivity and Born charges with their ground state (40 atoms, 24 k-points, further k-points of its own for the field's response): 4.1 min on 16 vCPUs (AMD EPYC).", "Our DFT code, r²SCAN DFPT Γ-point phonons with their ground state (40 atoms, 90 k-points): 15 min on 16 vCPUs (AMD EPYC).", "pydefect, finite-size charge corrections, 27 runs: 2 to 4 s each on 4 vCPUs (AMD EPYC), summing to 71 s.", "Its runs, timed or not, include those on the perfect crystal, and the semilocal search for the defect's structures."]}}